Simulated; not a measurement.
{"formula": "InAlSb2", "space_group": "R3m", "property": "point defect", "of": {"defect": "Sb on In's site"}, "method": {"name": "HSE06 supercell at one k-point, with the atoms held where r²SCAN+rVV10 left them after a search in PBEsol, and corrected for its size", "program": "VASP 6.6.1, with our DFT code for the band gap and the permittivities, and pydefect 0.10.1 for the correction", "known_error": "This sort of defect wasn't checked systematically, but donors' levels deeper than 0.1 eV were 0.3 eV from measured ones on average, and anion vacancies' 0.5 eV."}, "notes": ["Charges from +2 to −2 were calculated, in a supercell of 48 atoms whose images lie 11.9 Å apart. There, at one mean-value k-point, away from Γ, VASP relaxed 21 defect structures with PBEsol, and then, with r²SCAN+rVV10, the best at each charge that the defect held. A relaxation stops, often at its first step in the second functional, once it is predicted to gain under 4 meV more in the first or 8 meV in the second, and that gain is counted. One that runs out of steps may have up to 50 meV left. The size correction (after Kumagai and Oba) uses a static permittivity of 13.6 to 13.7 by axis.", "Only the nearest neighbours are listed, so longer bonds may be left out.", "The remaining notes are on the crystal's structure and ground state.", "Without spin–orbit coupling, a narrow gap in r²SCAN+rVV10 of a compound of Sb, Te, Hg or Tl can be too wide as well as too narrow.", "With spin–orbit coupling a gap in r²SCAN+rVV10 is usually too narrow, so it needn't be nearer the real one than the gap without."], "values": {"host_band_gap_eV": 1.16, "stable_charges": [2, 1, 0], "transition_levels": [{"charges": "+2/+1", "above_valence_band_eV": 0.4, "below_conduction_band_eV": 0.76}, {"charges": "+1/0", "above_valence_band_eV": 0.88, "below_conduction_band_eV": 0.28}]}, "structure": {"cell": {"a": 4.48, "c": 21.959}, "sites": [["In", "3a", 0, 0, 0], ["Al", "3a", 0, 0, 0.4989], ["Sb", "3a", 0, 0, 0.1285], ["Sb", "3a", 0, 0, 0.6199]], "relaxed_in": "r²SCAN+rVV10", "starting_structure": "a calculated one from the Alexandria database"}, "ground_state": {"method": "r²SCAN+rVV10", "program": "our DFT code", "energy_above_hull_meV_per_atom": 15, "magnetic_order": "none"}, "notes_on_the_results": {"notes": ["VASP then ran HSE06 on five of the defect's structures and on the perfect cell, with the atoms held. Those are the states that were stable in r²SCAN or might become so, and the hybrid hasn't tested any other charge. The valence-band top is the perfect cell's highest level, moved by r²SCAN's step from its k-point to the true top, and the gap of 1.2 eV is HSE06's by our DFT code. These values leave out spin–orbit coupling, which narrows the ground state's gap by 0.22 eV.", "As the Fermi level rises through the gap, the defect's charge goes from +2 to +1, then 0. (+2/+1) lies 0.40 eV above the valence-band top and 0.76 eV below the conduction-band bottom. (+1/0) lies 0.88 eV above the valence-band top and 0.28 eV below the conduction-band bottom. No negative state was found to be stable in the gap (though the crossing (0/−1) lies only 0.17 eV inside the conduction band).", "Counting from the valence-band top, the study from r²SCAN+rVV10's energies, in the same gap, has (+2/+1) at 0.29 eV; (+1/0) at 0.72 eV.", "At a charge of +2, it has 4 Sb at 2.82 to 2.88 Å, where In had 4 Sb at 2.78 to 2.82 Å. At a charge of +1, with one unpaired electron and 49% of the atoms' spin on two Sb, it has 4 Sb at 2.85 to 3.01 Å, where In had 4 Sb at 2.78 to 2.82 Å. At a charge of 0, it has 3 Sb at 2.83 to 2.87 Å, 1 Al at 3.29 Å and 2 In at 3.43 to 3.45 Å, where In had 4 Sb at 2.78 to 2.82 Å (of which 1 Sb is now 3.84 Å away), and lies 1.6 Å off the site.", "The remaining notes are on the crystal's structure and ground state.", "The crystal lies 15 meV per atom above another structure of this formula, one from Alexandria in space group I-42d."]}, "run_times": {"this_property": ["Our DFT code, r²SCAN single point, 2 runs (4 atoms): 4 s (108 k-points) and 7 s (338 k-points) on 4 vCPUs (AMD EPYC).", "Our DFT code, r²SCAN single point with band energies, 3 runs (4 atoms, 196 k-points): from 6 s (bands at 3 k-points) to 10 s (bands at 98 k-points) on 4 vCPUs (AMD EPYC), summing to 25 s.", "Our DFT code, HSE06 single point (4 atoms, 108 k-points): 15 s on 16 vCPUs (AMD EPYC).", "Our DFT code, r²SCAN DFPT Γ-point phonons, permittivity and Born charges with their ground state (4 atoms, 196 k-points, 9×9×9 k-mesh for the density and further k-points of its own for the field's response): 57 s on 16 vCPUs (AMD EPYC).", "pydefect, finite-size charge corrections, 25 runs: 1 to 3 s each on 4 vCPUs (Intel Xeon), summing to 51 s.", "Its runs, timed or not, include those on the perfect crystal, and the semilocal search for the defect's structures."]}}